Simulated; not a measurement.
{"series": "CHCCCH* → CHCCC* + H*, on the clean faces of conductors", "what_changes": "the face", "about": "These values are gathered from the members' own records, and the series may have further members that aren't given here. A pair of members is compared in the methods that have both. The methods disagree on it if two put it in opposite orders, each by more than any stated margin, and it's otherwise too close to tell if one is within that margin. Signs are counted likewise. A percentage is null where the mean size is within the margin. Agreement between methods doesn't show that they're right.", "quantities": [{"quantity": "the reaction's energy, in eV", "methods_and_checks": ["Plane-wave PAW DFT. rev-vdW-DF2 made the structures and vibrations, from starts that learned potentials proposed, and r²SCAN+rVV10, optB88-vdW and RPBE are single points on those structures. optB88-vdW is close kin to rev-vdW-DF2, so their agreement shows little, and RPBE has no dispersion, so it binds large fragments too weakly. A star marks what is adsorbed. Each fragment is alone in its cell on a clean face, where a film that grows is crowded and rough. Energies are electronic, with no zero-point energy unless they say so. Against 9 binding energies of H, O and small molecules on Ru, Rh and Ir, derived from measurements, the mean absolute error was 0.33 eV (29% of the mean size) in rev-vdW-DF2, 0.49 (43%) in r²SCAN+rVV10, 0.33 (29%) in optB88-vdW and 0.29 (25%) in RPBE. In rev-vdW-DF2, all of them were too strong. RPBE's error is mostly that of NH₃ and two alkanes, which it binds too weakly or not at all. In rev-vdW-DF2, 7 differences between them of over 0.2 eV (0.61 on average) were 25% off, and 100% had the right sign. So rev-vdW-DF2 missed our pass mark (0.2 eV and 25%, with differences under 50% off and 85% right in sign). Trends between faces are barely tested. No measured case had a halogen, a precursor or a large ligand, or was on Mo or a compound."], "members": [{"member": "Mo(110)", "rev-vdW-DF2": -0.17, "r²SCAN+rVV10": -0.25, "optB88-vdW": -0.17, "RPBE": -0.14}, {"member": "Mo(321)", "rev-vdW-DF2": -0.37, "r²SCAN+rVV10": -0.41, "optB88-vdW": -0.27, "RPBE": -0.17}, {"member": "Ru(10-15)", "rev-vdW-DF2": -0.04, "r²SCAN+rVV10": -0.12, "optB88-vdW": 0.04, "RPBE": 0.04}, {"member": "RuAl(110)", "rev-vdW-DF2": 0.15, "r²SCAN+rVV10": -0.03, "optB88-vdW": 0.19, "RPBE": 0.26}], "agreement": {"margin": 0.05, "all methods but RPBE": {"on_each_member's_sign": {"agree": 2, "disagree": 0, "too_close_to_tell": 2}, "on_each_pair's_order": {"agree": 6, "disagree": 0}}, "all methods": {"on_each_member's_sign": {"agree": 2, "disagree": 0, "too_close_to_tell": 2}, "on_each_pair's_order": {"agree": 5, "disagree": 0, "too_close_to_tell": 1}}, "r²SCAN+rVV10 against rev-vdW-DF2": {"on_each_member's_sign": {"agree": 2, "disagree": 0, "too_close_to_tell": 2}, "on_each_pair's_order": {"agree": 6, "disagree": 0}, "mean_difference": -0.095, "mean_absolute_difference_as_percent_of_the_mean_size": 52.1, "mean_absolute_difference_in_changes_between_members_as_percent_of_their_mean_size": 24.9}, "optB88-vdW against rev-vdW-DF2": {"on_each_member's_sign": {"agree": 3, "disagree": 0, "too_close_to_tell": 1}, "on_each_pair's_order": {"agree": 6, "disagree": 0}, "mean_difference": 0.055, "mean_absolute_difference_as_percent_of_the_mean_size": 30.1, "mean_absolute_difference_in_changes_between_members_as_percent_of_their_mean_size": 20.1}, "RPBE against rev-vdW-DF2": {"on_each_member's_sign": {"agree": 3, "disagree": 0, "too_close_to_tell": 1}, "on_each_pair's_order": {"agree": 5, "disagree": 0, "too_close_to_tell": 1}, "mean_difference": 0.105, "mean_absolute_difference_as_percent_of_the_mean_size": 57.5, "mean_absolute_difference_in_changes_between_members_as_percent_of_their_mean_size": 32.0}}}, {"quantity": "the barrier, as the rise from the reactants to the highest of them, the top and the products, in eV", "methods_and_checks": ["Plane-wave PAW DFT. rev-vdW-DF2 made the structures and vibrations, from starts that learned potentials proposed, and r²SCAN+rVV10, optB88-vdW and RPBE are single points on those structures. optB88-vdW is close kin to rev-vdW-DF2, so their agreement shows little, and RPBE has no dispersion, so it binds large fragments too weakly. A star marks what is adsorbed. Each fragment is alone in its cell on a clean face, where a film that grows is crowded and rough. Energies are electronic, with no zero-point energy unless they say so. Against 15 barriers of small molecules on Ru, Rh, Ir and NiAl, derived from measurements (three are those of functionals that match molecular beams, one of them RPBE), the mean absolute error was 0.41 eV (46% of the mean size) in rev-vdW-DF2, 0.50 (55%) in r²SCAN+rVV10, 0.35 (39%) in optB88-vdW and 0.16 (18%) in RPBE. On average rev-vdW-DF2 put the 7 from the gas 0.56 eV (77%) too low, the 5 splittings on the surface 0.29 eV (31%) too low and the 3 recombinations 0.28 eV (22%) too high. In rev-vdW-DF2, 29 differences between them of over 0.2 eV (0.87 on average) were 58% off, and 86% had the right sign. So rev-vdW-DF2 missed our pass mark (0.2 eV and 25%, with differences under 50% off and 85% right in sign). RPBE met it. Trends between faces are barely tested. No measured case had a halogen, a precursor or a large ligand, or was on Mo or a silicide."], "members": [{"member": "Mo(110)", "rev-vdW-DF2": 0.9, "r²SCAN+rVV10": 0.9, "optB88-vdW": 0.95, "RPBE": 0.94}, {"member": "Mo(321)", "rev-vdW-DF2": 0.61, "r²SCAN+rVV10": 0.66, "optB88-vdW": 0.77, "RPBE": 0.87}, {"member": "Ru(10-15)", "rev-vdW-DF2": 0.77, "r²SCAN+rVV10": 0.78, "optB88-vdW": 0.86, "RPBE": 0.85}, {"member": "RuAl(110)", "rev-vdW-DF2": 0.86, "r²SCAN+rVV10": 0.85, "optB88-vdW": 0.93, "RPBE": 0.92}], "agreement": {"margin": 0.05, "all methods but RPBE": {"on_each_member's_sign": {"agree": 4, "disagree": 0}, "on_each_pair's_order": {"agree": 5, "disagree": 0, "too_close_to_tell": 1}}, "all methods": {"on_each_member's_sign": {"agree": 4, "disagree": 0}, "on_each_pair's_order": {"agree": 3, "disagree": 0, "too_close_to_tell": 3}}, "r²SCAN+rVV10 against rev-vdW-DF2": {"on_each_member's_sign": {"agree": 4, "disagree": 0}, "on_each_pair's_order": {"agree": 5, "disagree": 0, "too_close_to_tell": 1}, "mean_difference": 0.0125, "mean_absolute_difference_as_percent_of_the_mean_size": 2.2, "mean_absolute_difference_in_changes_between_members_as_percent_of_their_mean_size": 19.8}, "optB88-vdW against rev-vdW-DF2": {"on_each_member's_sign": {"agree": 4, "disagree": 0}, "on_each_pair's_order": {"agree": 5, "disagree": 0, "too_close_to_tell": 1}, "mean_difference": 0.0925, "mean_absolute_difference_as_percent_of_the_mean_size": 11.8, "mean_absolute_difference_in_changes_between_members_as_percent_of_their_mean_size": 36.5}, "RPBE against rev-vdW-DF2": {"on_each_member's_sign": {"agree": 4, "disagree": 0}, "on_each_pair's_order": {"agree": 3, "disagree": 0, "too_close_to_tell": 3}, "mean_difference": 0.11, "mean_absolute_difference_as_percent_of_the_mean_size": 14.0, "mean_absolute_difference_in_changes_between_members_as_percent_of_their_mean_size": 70.8}}}]}